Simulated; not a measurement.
{"formula": "C4H12N14O2", "space_group": "P2_1/c", "property": "relaxed structure and formation energy", "method": {"name": "r²SCAN+rVV10", "program": "dft", "known_error": "On molecular and organic crystals with hydrogen in our tests, none with a Hubbard U, it put 14 formation energies 0.1 eV per atom below their measured enthalpies, and made volumes 5% too small, on average."}, "notes": ["The hull is built from a list of measured and predicted phases of these elements, in the same method. Most of those were relaxed by a learned potential and then loosely by DFT, which in a few left the potential's cell as it was.", "The formation energy leaves out zero-point energy, which matters with so much hydrogen, and in our tests those of compounds rich in N–H bonds lay 0.06 to 0.19 eV per atom below their measured enthalpies.", "The cohesive energy is relative to free atoms, and not to free molecules.", "An organic compound can lie far above the hull and still keep, since its bonds change only over high barriers.", "The groups are judged by their atoms' distances, and leave out bonds to metals.", "A label such as C1 counts that element's sites, in the structure's order.", "The formation energy is relative to graphite, H₂ molecules, O₂ molecules and N₂ molecules.", "Our list of phases has no other structure of this formula, so none was compared.", "In a crystal of molecules, the gap in r²SCAN+rVV10 was typically 35 to 45% narrower than by G₀W₀ in our tests."], "structure": {"cell": {"a": 3.471, "b": 17.162, "c": 9.432, "beta": 98.93}, "sites": [["C", "4e", 0.0154, 0.0234, 0.4385], ["C", "4e", 0.4707, 0.168, 0.9202], ["H", "4e", 0.2226, 0.1709, 0.7111], ["H", "4e", 0.2335, 0.26, 0.803], ["H", "4e", 0.294, 0.6837, 0.3726], ["H", "4e", 0.2824, 0.5695, 0.4928], ["H", "4e", 0.4754, 0.7312, 0.963], ["H", "4e", 0.4402, 0.0593, 0.8326], ["O", "4e", 0.3804, 0.1306, 0.5514], ["N", "4e", 0.0288, 0.5679, 0.2748], ["N", "4e", 0.162, 0.121, 0.3085], ["N", "4e", 0.1236, 0.5077, 0.1988], ["N", "4e", 0.1941, 0.0939, 0.4433], ["N", "4e", 0.262, 0.2011, 0.8055], ["N", "4e", 0.3984, 0.7113, 0.4649], ["N", "4e", 0.4529, 0.5923, 0.5799]], "relaxed_in": "r²SCAN+rVV10", "before_relaxation": {"source": "a measured one from the Crystallography Open Database", "space_group": "P2_1/c", "cell": {"a": 3.648, "b": 16.966, "c": 9.547, "beta": 97.46}, "sites": [["C", "4e", 0.004, 0.0242, 0.4382], ["C", "4e", 0.4842, 0.1658, 0.9157], ["H", "4e", 0.242, 0.17, 0.7262], ["H", "4e", 0.248, 0.2486, 0.8], ["H", "4e", 0.297, 0.6857, 0.3967], ["H", "4e", 0.301, 0.5673, 0.5112], ["H", "4e", 0.475, 0.74, 0.972], ["H", "4e", 0.485, 0.0608, 0.8427], ["O", "4e", 0.3597, 0.1322, 0.5425], ["N", "4e", 0.0687, 0.5698, 0.2709], ["N", "4e", 0.12, 0.1232, 0.3073], ["N", "4e", 0.1457, 0.5083, 0.1934], ["N", "4e", 0.1684, 0.0947, 0.4388], ["N", "4e", 0.2983, 0.1981, 0.8022], ["N", "4e", 0.4156, 0.7091, 0.4709], ["N", "4e", 0.4311, 0.5903, 0.5839]]}}, "values": {"formation_energy_eV_per_atom": -0.132, "energy_above_hull_meV_per_atom": 236, "cohesive_energy_eV_per_atom": 4.25, "band_gap_eV": 3.53, "gap_is_direct": false, "least_direct_gap_eV": 3.69, "density_g_per_cm3": 1.72, "volume_Å3_per_atom": 8.67, "magnetic_order": "none", "covalent_groups_of_non_metals_per_formula_unit": {"C2N8O2": 1, "CH6N3": 2}, "dimensions_of_bonding": 0, "is_polar": false, "nearest_neighbours_Å": {"H–N": 1.01, "O–N": 1.28, "N–N": 1.31, "C–N": 1.33}, "neighbours": {"C1": "2 N at 1.34 and 1.36 Å and 1 C at 1.43 Å", "C2": "3 N at 1.33 Å", "H1 and H5": "1 N at 1.02 Å, facing 1 O at 1.81 to 1.82 Å (N–H···O 154 to 176°)", "H2 and H4": "1 N at 1.01 Å, facing 1 N at 2.06 to 2.11 Å (N–H···N 154 to 177°)", "H3": "1 N at 1.01 Å, facing 1 N at 2.32 Å (N–H···N 144°)", "H6": "1 N at 1.02 Å, facing 1 N at 1.92 Å (N–H···N 164°)", "O": "1 N at 1.28 Å", "N1 and N2": "2 N at 1.31 to 1.34 Å (107 to 111° apart)", "N3": "1 N at 1.33 Å and 1 C at 1.34 Å (N–N–C 106°)", "N4": "1 O at 1.28 Å, 1 N at 1.34 Å and 1 C at 1.36 Å", "N5, N6 and N7": "2 H at 1.01 to 1.02 Å (119 to 122° apart) and 1 C at 1.33 Å"}, "lowest_mixture_of_other_formulas": [{"formula": "C3H6N6", "space_group": "P2_1/c", "share_of_atoms": 0.469, "formation_energy_eV_per_atom": -0.23}, {"formula": "NH4CH2O2N", "space_group": "Ibam", "share_of_atoms": 0.344, "formation_energy_eV_per_atom": -0.731, "structure_is_from": "the Materials Project"}, {"formula": "N2", "space_group": "P4_2/mnm", "share_of_atoms": 0.188, "formation_energy_eV_per_atom": -0.047, "structure_is_from": "the Materials Project"}], "energy_above_that_mixture_meV_per_atom": 236}, "measured": ["The calculation began from the structure of COD 2234533 (doi:10.1107/S1600536812014456).", "Measured: volume 9.15 Å³/atom (293 K, diffraction)."], "notes_on_the_results": {"notes": ["DFT reaches this structure both by itself and after a learned potential has taken the relaxation's first steps. No distortion of lower symmetry was looked for, except any that an order of spins or orbitals brings, so the crystal may be unstable against one.", "Its volume ends 5% smaller than in the measured structure from which it began. The calculation leaves out thermal and zero-point expansion.", "The strongest bonds, judged by their lengths, form separate C₂O₂N₈ and CH₆N₃ groups, and the shortest contact between those is H–O at 1.81 Å. Between atoms other than H it is O–N at 2.77 Å.", "No moments survive from a start with parallel spins.", "The band gap is indirect, from the zone-boundary point k = (0, 0.5, 0.5) to a point near k = (0.49, 0, −0.37). The least direct gap lies at a point near k = (0.31, 0.08, −0.11). Here k is in the reciprocal axes of the conventional cell."]}, "run_times": {"relaxation_and_ground_state": ["The learned potential PET-MAD, first guess at the structure, which DFT may not use (64 atoms): 44 s on 4 vCPUs (AMD EPYC).", "r²SCAN+rVV10 single point, 2 runs (64 atoms, spin-polarised): 46 s (20 k-points) and 92 s (16 k-points) on 16 vCPUs (Intel Xeon).", "r²SCAN+rVV10 relaxation, 5 runs (64 atoms): from 18 s (20 k-points, 2 steps) to 5.8 min (20 k-points, 20 steps) on 16 vCPUs, summing to 11 min.", "r²SCAN+rVV10 single point with band energies, 3 runs (64 atoms, 20 k-points): from 15 s (bands at 22 k-points) to 23 s (bands at 10 k-points) on 16 vCPUs, summing to 57 s.", "Together these used 3.9 vCPU-hours."]}}